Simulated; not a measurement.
{"formula": "Sr3Cu4Sn4", "space_group": "I-43m", "property": "optical response and colour of a metal", "method": {"name": "r²SCAN", "program": "dft", "known_error": "In our tests on 21 metals, its reflectance near 633 nm missed the measured one by 4 percentage points in the median, but by 19 to 28 in copper, TiN and AuAl₂, and in an earlier test by 38 in VN."}, "notes": ["The spectrum is that of independent particles, without local fields or spin–orbit coupling. The free electrons' damping isn't calculated, but taken as 0.1 eV. The transitions between bands are smeared by 0.1 eV, and their lifetimes, which would smooth peaks and dips, are left out.", "A reflectance is a flat surface's at normal incidence, and the colour is that of its mirror reflection in daylight. They and ε are means over polarisations. The film is free-standing and has that mean ε, and the sunlight is AM1.5G. The sphere is far smaller than the wavelength, and a value for a range is a mean over photon energy. The dip is the lowest clear local minimum from 390 to 750 nm, and its place is only rough.", "r²SCAN puts the filled d bands of Cu too high, so any transitions from them begin too low, in a true metal by some tenths of an eV.", "The lowest plasmon is taken as the first energy at which ε₁ rises through zero with an ε₂ under 2, or under 5 if that zero is sharp. The strongest peak of energy loss can lie far higher. Over 8 eV ε₁ often grazes zero, so the plasmon can be many eV wide, and another zero could have counted. Its energy hasn't been tested against measurement."], "structure": {"cell": {"a": 8.079}, "sites": [["Sr", "6b", 0, 0.5, 0.5], ["Cu", "8c", 0.1174, 0.1174, 0.1174], ["Sn", "8c", 0.3025, 0.3025, 0.3025]], "relaxed_in": "r²SCAN", "starting_structure": "a calculated one from the Alexandria database"}, "values": {"unscreened_plasma_energy_of_free_electrons_eV": 3.63, "lowest_plasmon_eV": 12.32, "interband_onset_eV": null, "reflectance_percent": {"450 nm": 50, "550 nm": 55, "633 nm": 57, "650 nm": 56}, "permittivity_at_633_nm": {"ε1": -4.6, "ε2": 17}, "dip_in_reflectance": {"wavelength_nm": 410, "reflectance_percent": 45}, "interband_ε2": {"0.5 eV": 52, "0.75 eV": 40, "1 eV": 40, "1.25 eV": 25, "1.5 eV": 18, "2 eV": 16, "3 eV": 9.5, "5 eV": 5.3}, "plasmonic_quality_−ε1/ε2_at_633_nm": 0.27, "colour_CIELAB": {"L*": 79, "a*": 1, "b*": 5, "C*": 5}, "sunlight_absorbed_by_an_opaque_piece_percent": 40, "daylight_through_a_10_nm_film_percent": 31, "absorption_of_a_small_sphere_in_water_um2_per_um3": {"400 to 700 nm": 22, "700 to 1350 nm": 6.2}, "mean_interband_ε2_from_800_to_2500_nm": 33}, "ground_state": {"method": "r²SCAN", "program": "dft", "energy_above_hull_meV_per_atom": 119, "magnetic_order": "none"}, "notes_on_the_results": {"notes": ["With the transitions between bands, the lowest plasmon lies at 12.32 eV, where the mean ε₁ rises through zero and ε₂, with the free electrons' part, is 0.53.", "The mean ε₂ of the transitions between bands is already over 1 at 0.3 eV, the lowest energy that is looked at, so no onset is given. A clear window, in which it stays under 1 just above the plasmon, is looked for only where the plasmon lies under 5 eV.", "The absorption of a small sphere of it in water has no strong, clear peak between 0.5 and 5 eV, but rises to 100 μm² per μm³ by 5 eV. The sphere's plasmon needs ε₁ near −3.5 and a small ε₂."]}, "run_times": {"this_property": ["r²SCAN single point with independent-particle optics (11 atoms, 7×7×7 k-mesh, 172 bands, k·p interpolation between the k-points): 3.5 min on 4 vCPUs (Intel Xeon)."]}}